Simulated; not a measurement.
{"formula": "KLi2As", "space_group": "Pmmn", "property": "electronic permittivity and Born charges", "method": {"name": "HSE06 perturbation theory, with the ions held, on the structure from r²SCAN", "program": "dft", "known_error": "In our tests of HSE06 on 19 crystals without moments, the electronic permittivity was typically 2% from the measured one, and at worst 35% too low."}, "notes": ["The indices and the reflectance, at normal incidence, hold well below the gap and above the vibrations, and the polarisability is by Clausius and Mossotti's relation. A single permittivity is a mean over directions, and the single index and the reflectance follow from the mean electronic permittivity. The principal indices are listed lowest first, and the birefringence is their spread.", "Tensors have x along a and y in the plane of a and b, and a Born tensor is that of the atom at its site's listed position, with a row for each direction of the field.", "The structure's stability wasn't tested in HSE06.", "The remaining notes are on the crystal's structure and ground state.", "The gap in r²SCAN is typically 20 to 30% too narrow, by our tests."], "caution": "Some of these results are doubtful; see the notes after them.", "structure": {"origin_choice": 2, "cell": {"a": 4.444, "b": 6.676, "c": 6.271}, "sites": [["K", "2a", 0.25, 0.25, 0.0989], ["Li", "4e", 0.25, 0.0546, 0.596], ["As", "2b", 0.25, 0.75, 0.3385]], "relaxed_in": "r²SCAN", "starting_structure": "a calculated one from the Materials Project"}, "values": {"electronic_permittivity": 5.43, "refractive_index": 2.33, "principal_refractive_indices": [2.286, 2.341, 2.361], "birefringence": 0.075, "reflectance_below_the_gap": 0.159, "electronic_polarisability_Å3_per_formula_unit": 13.2, "electronic_permittivity_tensor": [[5.58, 0, 0], [0, 5.48, 0], [0, 0, 5.23]], "born_charges_e": [{"site": "K", "mean": 1.11, "tensor": [[0.93, 0, 0], [0, 1.0, 0], [0, 0, 1.41]]}, {"site": "Li", "mean": 0.69, "tensor": [[0.95, 0, 0], [0, 0.8, 0.37], [0, 0.34, 0.32]]}, {"site": "As", "mean": -2.49, "tensor": [[-2.83, 0, 0], [0, -2.59, 0], [0, 0, -2.05]]}]}, "ground_state": {"method": "r²SCAN", "program": "dft", "energy_above_hull_meV_per_atom": 0, "magnetic_order": "none"}, "notes_on_the_results": {"notes": ["Where the gap without exact exchange is narrow or closed, as it is here, HSE06's electronic permittivity can be far off."]}, "run_times": {"this_property": ["HSE06 single point (8 atoms, 48 k-points): 13 s on 16 vCPUs (Intel Xeon).", "HSE06 DFPT permittivity and Born charges with their ground state (8 atoms, 48 k-points, 640-point k-mesh for the field's response in a reduced basis, 1,400-point k-mesh for the sum of the electric susceptibility, 12-point k-mesh for the exact exchange in that response): 22 min on 16 vCPUs (Intel Xeon).", "Together these used 5.9 vCPU-hours."]}}